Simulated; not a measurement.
{"material": "LaRu3B2", "space_group": "P6/mmm (191)", "method": "Plane-wave PAW DFT in our DFT code, on a perfect, fully ordered crystal, which may really be disordered, or stable only at another pressure or temperature. The main method, r²SCAN, relaxed it at 0 K within its space group, and searched its primitive cell for a lower electronic or magnetic state. Its Fermi surface is in r²SCAN, PBEsol, LAK (the meta-GGA of Lebeda, Aschebrock and Kümmel), HSE06 and r²SCAN with spin–orbit coupling, all from that structure and any moments, with no further search. Spin–orbit coupling is left out unless it's named. The interpolated bands were cut into sheets at a row of energies, for a thermal mean at 295 K, and Chambers's formula was summed over the electrons' semiclassical orbits on them, without magnetic breakdown. Except in any section on phonons, the scattering isn't calculated. Every state is assumed to have either the same mean free path λ or the same relaxation time, whose size then cancels from the weak-field Hall coefficient. In r²SCAN with spin–orbit coupling the sheets are the program's coarser ones, since the run with the usual ones failed. The Hall tensors for assumed scattering in r²SCAN with spin–orbit coupling, at 295 K, and any bands' parts of them, come instead from further runs, in which our own code summed the weak-field limit of Chambers's formula over the sheets' triangles, with no orbits. Those sheets were cut at the usual accuracy, though in r²SCAN with spin–orbit coupling without the program's optional refinement.", "definitions": "The Hall tensor R is that of E = (R B) × J, and is negative for electrons. Its mean is a third of its trace. The Hall density is 1/|eR|, from that mean, and counts the carriers only for a single round pocket. ρλ is the resistivity times an equal path, and its mean is that of the mean conductivity. The Hall mobility is the size of the mean R over the mean resistivity, so in an anisotropic metal it mixes directions. It's left out where the anisotropy is extreme, or puts it above the mobility for every choice of axes. The ballistic conductance is per area of the named plane. x lies along a, y in the plane of a and b, and z at right angles to both.", "tests": "Our tests, as shares of a Hall tensor's largest component (or of 0.5e-10 m³/C, if that is more), for assumed scattering: in the main method, finer meshes and sheets moved about 4,000 metals' tensors at 0 K by a median 0.3%, about one in 100 by over 10%, and the worst by 56%. Our own sum over the triangles stands in for the orbits where the usual sheets failed, where ρλ differs over tenfold between directions, or where the tensors at 0 and 295 K lie very far apart. In PBEsol, VASP with BoltzTraP2 repeated 131 cells of up to 8 atoms within a median 2.5% for equal paths and 5% for equal times, though a tenth were over about 20% off, and the worst 73%. The finer settings moved the mean transverse magnetoresistance at 100 T nm by a median 0.3% of itself and up to 20%, where it's over 0.001%. HSE06's k-mesh is twice as coarse as the others', and neither it nor the phonons' meshes were tested.", "lab_check": "Our Hall coefficients missed their lab check, which was fixed beforehand for equal paths. In 15 nonmagnetic compounds at room temperature, two of them silicides and none an aluminide, the main method's differed from the measured ones by a median 59%, with one sign wrong, and 5 of 14 elements' signs were wrong too. For equal times the compounds' differed by 57%, with no sign wrong. With the phonons' own scattering they differed by 39%, with no sign wrong, in the 14 that gave a value. Most of the measurements are of films or were read off figures, and three doubtful ones were left out. Other studies of three of our worst misses, which we looked for only afterwards, differ from those used by up to tenfold and lie nearer to ours, so these figures may overstate our errors up to twofold.", "series": ["Crystals in P6/mmm with 2 B, 3 Ru and 1 X in the primitive cell: Hall coefficients", "Crystals in P6/mmm with 2 B, 1 La and 3 X in the primitive cell: Hall coefficients"], "doubts": ["Some of these results are doubtful; see the notes after them."], "with_the_phonons'_scattering": "Its phonons weren't calculated, so its stability is unchecked too.", "Hall_coefficient_at_295_K_for_assumed_scattering_1e-10_m3_C": {"r²SCAN": {"equal_mean_free_paths": {"field along a": 0.906, "field along c": 0.49, "mean": 0.767}, "equal_relaxation_times": {"field along a": 1.34, "field along c": 0.309, "mean": 0.997}}, "PBEsol": {"equal_mean_free_paths": {"field along a": 1.11, "field along c": 0.489, "mean": 0.902}, "equal_relaxation_times": {"field along a": 1.44, "field along c": 0.559, "mean": 1.15}}, "LAK": {"equal_mean_free_paths": {"field along a": 0.81, "field along c": 0.517, "mean": 0.712}, "equal_relaxation_times": {"field along a": 1.33, "field along c": 0.118, "mean": 0.923}}, "HSE06": {"equal_mean_free_paths": {"field along a": 0.928, "field along c": 0.913, "mean": 0.923}, "equal_relaxation_times": {"field along a": 0.827, "field along c": 0.111, "mean": 0.588}}, "r²SCAN with spin–orbit coupling": {"equal_mean_free_paths": {"field along a": 0.971, "field along c": 0.333, "mean": 0.758}, "equal_relaxation_times": {"field along a": 1.23, "field along c": 0.192, "mean": 0.885}}}, "its_mean_for_equal_paths": {"sign": "All 5 methods with a value have it positive, though they share that assumption.", "range_across_methods_1e-10_m3_C": 0.211, "as_percent_of_their_mean_size": 26.0}, "from_that_mean": {"r²SCAN": {"sign": "as of holes", "Hall_density_1e22_per_cm3": 8.14, "Hall_density_per_atom": 1.1, "Hall_mobility_for_each_nm_of_path_cm2_V_s": 0.722}, "PBEsol": {"sign": "as of holes", "Hall_density_1e22_per_cm3": 6.92, "Hall_density_per_atom": 0.939, "Hall_mobility_for_each_nm_of_path_cm2_V_s": 0.845}, "LAK": {"sign": "as of holes", "Hall_density_1e22_per_cm3": 8.76, "Hall_density_per_atom": 1.19, "Hall_mobility_for_each_nm_of_path_cm2_V_s": 0.668}, "HSE06": {"sign": "as of holes", "Hall_density_1e22_per_cm3": 6.76, "Hall_density_per_atom": 0.918, "Hall_mobility_for_each_nm_of_path_cm2_V_s": 0.875}, "r²SCAN with spin–orbit coupling": {"sign": "as of holes", "Hall_density_1e22_per_cm3": 8.23, "Hall_density_per_atom": 1.12, "Hall_mobility_for_each_nm_of_path_cm2_V_s": 0.69}}, "by_band_in_r²SCAN_for_equal_paths": {"about": "The bands near the Fermi level, upwards in energy, but for those with next to no part. Two that a screw axis sticks together on a face of the zone count as one.", "bands": [{"percent_of_the_conductivity": 0.9, "part_of_the_mean_Hall_coefficient_1e-10_m3_C": 0.146}, {"percent_of_the_conductivity": 1.9, "part_of_the_mean_Hall_coefficient_1e-10_m3_C": 0.209}, {"percent_of_the_conductivity": 28.8, "part_of_the_mean_Hall_coefficient_1e-10_m3_C": 1.55}, {"percent_of_the_conductivity": 46.3, "part_of_the_mean_Hall_coefficient_1e-10_m3_C": 0.184}, {"percent_of_the_conductivity": 22.1, "part_of_the_mean_Hall_coefficient_1e-10_m3_C": -1.32}]}, "magnetoresistance": {"about": "The rise of the resistivity in a field, in % and to no finer than 0.001, for equal paths. It depends only on the field times the path. A mean is over fields and currents along x, y and z. These values have no lab check.", "transverse_mean": {"r²SCAN": {"100 T nm": 1.6, "1000 T nm": 39.0}, "PBEsol": {"100 T nm": 1.7, "1000 T nm": 40.0}, "LAK": {"100 T nm": 1.5, "1000 T nm": 37.0}, "HSE06": {"100 T nm": 1.1, "1000 T nm": 32.0}, "r²SCAN with spin–orbit coupling": {"100 T nm": 1.4, "1000 T nm": 38.0}}, "longitudinal_mean": {"r²SCAN": {"100 T nm": 0.65, "1000 T nm": 12.0}, "PBEsol": {"100 T nm": 0.68, "1000 T nm": 12.0}, "LAK": {"100 T nm": 0.62, "1000 T nm": 12.0}, "HSE06": {"100 T nm": 0.44, "1000 T nm": 11.0}, "r²SCAN with spin–orbit coupling": {"100 T nm": 0.5, "1000 T nm": 11.0}}, "in_r²SCAN_at_100_T_nm": {"field along x": {"current along x": 0.69, "current along y": 1.3, "current along z": 2.5}, "field along y": {"current along x": 1.3, "current along y": 0.67, "current along z": 2.5}, "field along z": {"current along x": 0.93, "current along y": 0.93, "current along z": 0.59}}}, "Fermi_surface": {"r²SCAN": {"rho_lambda_1e-16_ohm_m2": {"along a": 11.9, "along c": 8.71, "mean": 10.6}, "mean_speed_1e5_m_s": 4.48, "ballistic_conductance_1e15_S_m2": {"(0001)": 0.751, "(10-10)": 0.631, "(11-20)": 0.629, "(10-11)": 0.762}}, "PBEsol": {"rho_lambda_1e-16_ohm_m2": {"along a": 12.0, "along c": 8.79, "mean": 10.7}, "mean_speed_1e5_m_s": 4.33, "ballistic_conductance_1e15_S_m2": {"(0001)": 0.746, "(10-10)": 0.629, "(11-20)": 0.625, "(10-11)": 0.757}}, "LAK": {"rho_lambda_1e-16_ohm_m2": {"along a": 12.1, "along c": 8.64, "mean": 10.7}, "mean_speed_1e5_m_s": 4.42, "ballistic_conductance_1e15_S_m2": {"(0001)": 0.758, "(10-10)": 0.626, "(11-20)": 0.627, "(10-11)": 0.763}}, "HSE06": {"rho_lambda_1e-16_ohm_m2": {"along a": 12.2, "along c": 8.33, "mean": 10.6}, "mean_speed_1e5_m_s": 5.16, "ballistic_conductance_1e15_S_m2": {"(0001)": 0.79, "(10-10)": 0.629, "(11-20)": 0.632, "(10-11)": 0.779}}, "r²SCAN with spin–orbit coupling": {"rho_lambda_1e-16_ohm_m2": {"along a": 12.2, "along c": 9.16, "mean": 11.0}, "mean_speed_1e5_m_s": 4.27, "ballistic_conductance_1e15_S_m2": {"(0001)": 0.722, "(10-10)": 0.614, "(11-20)": 0.612, "(10-11)": 0.731}}}, "at_0_K": {"Hall_coefficient_1e-10_m3_C": {"r²SCAN": {"equal_mean_free_paths": {"field along a": 0.618, "field along c": 0.411, "mean": 0.549}, "equal_relaxation_times": {"field along a": 1.35, "field along c": 0.303, "mean": 0.998}}}, "largest_change_of_a_component_with_finer_meshes_and_sheets_in_r²SCAN": {"equal_mean_free_paths": {"1e-10_m3_C": 0.002, "percent_of_the_largest_component": 0.3}, "equal_relaxation_times": {"1e-10_m3_C": 0.004, "percent_of_the_largest_component": 0.3}}}, "copper_calculated_likewise": {"Hall_coefficient_at_295_K_1e-10_m3_C": {"with_the_phonons'_scattering": {"r²SCAN": -0.399, "PBEsol": -0.389, "RPBE": -0.477}, "equal_mean_free_paths": {"r²SCAN": -0.357, "PBEsol": -0.358, "LAK": -0.35, "HSE06": -0.375}, "equal_relaxation_times": {"r²SCAN": -0.452, "PBEsol": -0.453, "LAK": -0.444, "HSE06": -0.472}}, "transverse_magnetoresistance_at_100_T_nm_percent": {"r²SCAN": 0.027, "PBEsol": 0.027, "LAK": 0.027, "HSE06": 0.028}}, "structure_in_r²SCAN": {"conventional_cell": {"lengths_A": [5.5809, 5.5809, 3.0185], "angles_deg": [90.0, 90.0, 120.0]}, "primitive_vectors_A": [[5.5809, 0.0, 0.0], [-2.7905, 4.8332, 0.0], [0.0, 0.0, 3.0185]], "fractional_sites": [["La", 0.0, 0.0, 0.0], ["Ru", 0.5, 0.0, 0.5], ["Ru", 0.0, 0.5, 0.5], ["Ru", 0.5, 0.5, 0.5], ["B", 0.3333, 0.6667, 0.0], ["B", 0.6667, 0.3333, 0.0]]}, "notes_on_the_results": {"doubts": ["In HSE06 the program warned of a possible lower state, with a gap or unpaired spins, though true metals can get that warning too. None was searched for.", "In r²SCAN its bands' parts of the mean Hall coefficient for equal paths nearly cancel, so unequal scattering could change even its sign."]}, "run_times": ["r²SCAN relaxation of the crystal, with a search for lower electronic states, in our DFT code (6 atoms): 69 s on 32 vCPUs (AMD EPYC 9755).", "r²SCAN Fermi sheets at 295 K, with their orbits in a magnetic field, in our DFT code (6 atoms): 364 s on 16 vCPUs (Intel Xeon).", "r²SCAN Fermi sheets at 0 K, with their orbits in a magnetic field, in our DFT code, 2 runs (6 atoms): 43 to 75 s each on 16 vCPUs (AMD EPYC 9755, Intel Xeon).", "PBEsol Fermi sheets at 295 K, with their orbits in a magnetic field, in our DFT code (6 atoms): 275 s on 16 vCPUs (Intel Xeon).", "LAK Fermi sheets at 295 K, with their orbits in a magnetic field, in our DFT code (6 atoms): 228 s on 16 vCPUs (AMD EPYC).", "HSE06 Fermi sheets at 295 K, with their orbits in a magnetic field, in our DFT code (6 atoms): 466 s on 16 vCPUs (Intel Xeon).", "r²SCAN with spin–orbit coupling Fermi sheets at 295 K, with their orbits in a magnetic field, in our DFT code, in which at least one calculation stopped for want of memory: 106 s on 16 vCPUs (AMD EPYC 9755).", "r²SCAN with spin–orbit coupling Fermi sheets at 295 K, with their orbits in a magnetic field, in our DFT code (6 atoms): 57 s on 16 vCPUs (Intel Xeon).", "r²SCAN with spin–orbit coupling Fermi sheets at 295 K, for the sum over their triangles, in our DFT code (6 atoms): 55 s on 16 vCPUs (AMD EPYC)."]}